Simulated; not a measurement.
{"formula": "Zr6O", "space_group": "P-31c", "property": "optical response and colour of a metal", "method": {"name": "r²SCAN", "program": "our DFT code", "known_error": "In our tests on 21 metals, its reflectance near 633 nm missed the measured one by 4 percentage points in the median, but by 19 to 28 in copper, TiN and AuAl₂, and in an earlier test by 38 in VN."}, "notes": ["The spectrum is that of independent particles, without local fields or spin–orbit coupling. The free electrons' damping isn't calculated, but taken as 0.1 eV. The transitions between bands are smeared by 0.1 eV, and their lifetimes, which would smooth peaks and dips, are left out.", "A reflectance is a flat surface's at normal incidence, and the colour is that of its mirror reflection in daylight. They and ε are means over polarisations. The film is free-standing and has that mean ε, and the sunlight is AM1.5G. The sphere is far smaller than the wavelength, and a value for a range is a mean over photon energy.", "The lowest plasmon is taken as the first energy at which ε₁ rises through zero with an ε₂ under 2, or under 5 if that zero is sharp. The strongest peak of energy loss can lie far higher. Over 8 eV ε₁ often grazes zero, so the plasmon can be many eV wide, and another zero could have counted. Its energy hasn't been tested against measurement."], "structure": {"cell": {"a": 5.648, "c": 10.356}, "sites": [["Zr", "12i", 0.005, 0.3372, 0.1222], ["O", "2c", "1/3", "2/3", 0.25]], "relaxed_in": "r²SCAN", "starting_structure": "a guess, made by putting other elements into another crystal's structure, and relaxing or resizing it with learned potentials"}, "values": {"unscreened_plasma_energy_of_free_electrons_eV": 1.88, "least_unscreened_plasma_energy_over_polarisations_eV": 1.65, "polarisation_of_plasmon_and_onset": "along c", "lowest_plasmon_eV": 9.75, "interband_onset_eV": null, "reflectance_percent": {"450 nm": 58, "550 nm": 59, "633 nm": 58, "650 nm": 58}, "permittivity_at_633_nm": {"ε1": 1.1, "ε2": 28}, "interband_ε2": {"0.5 eV": 59, "0.75 eV": 44, "1 eV": 43, "1.25 eV": 37, "1.5 eV": 32, "2 eV": 27, "3 eV": 16, "5 eV": 7.4}, "colour_CIELAB": {"L*": 81, "a*": 0, "b*": 1, "C*": 1}, "sunlight_absorbed_by_an_opaque_piece_percent": 41, "daylight_through_a_10_nm_film_percent": 18, "width_of_hyperbolic_range_eV": 0.0, "absorption_of_a_small_sphere_in_water_um2_per_um3": {"400 to 700 nm": 13, "700 to 1350 nm": 3.8}, "mean_interband_ε2_from_800_to_2500_nm": 42}, "ground_state": {"method": "r²SCAN", "program": "our DFT code", "energy_above_hull_meV_per_atom": 0, "magnetic_order": "none"}, "notes_on_the_results": {"notes": ["The free electrons' plasma energy is 1.88 eV (1.7 across c and 2.3 along c). The plasmon is given for light polarised along c, where the crystal conducts best. That polarisation's ε₁ first rises through zero at 0.15 eV, but with an ε₂ of 207 that is too damped to count as a plasmon. The lowest zero that is sharp, or has little loss, is the plasmon at 9.75 eV.", "For light polarised along c, the ε₂ of the transitions between bands is already over 1 at 0.3 eV, the lowest energy that is looked at, so no onset is given. A clear window, in which it stays under 1 just above the plasmon, is looked for only where the plasmon lies under 5 eV.", "At 633 nm, by axis, ε is 4.4 + 27i across c and −5.6 + 28i along c. Depending on the polarisation, it reflects 56% across c and 63% along c, a contrast of 7 points.", "The absorption of a small sphere of it in water has no strong, clear peak between 0.5 and 5 eV, but rises to 72 μm² per μm³ by 5 eV. The sphere's plasmon needs ε₁ near −3.5 and a small ε₂.", "From 0.62 eV to 2.27 eV, ε₁ is negative for one polarisation and positive for another, and that is the widest of several such stretches. But to count as hyperbolic it has to be larger in size than ε₂ in both, and no such range is 0.05 eV wide. Within that stretch it comes nearest at 0.80 eV, where ε is 28 + 31i across c and −14 + 66i along c.", "The remaining notes are on the crystal's structure and ground state.", "An estimate puts this formula's other structure higher. It rests on a stored DFT result in VASP's r²SCAN, shifted by a fit to the scale of our DFT code's r²SCAN. Only the shift depends on a structure that a learned potential relaxed."]}, "run_times": {"this_property": ["Our DFT code, r²SCAN single point with independent-particle optics (14 atoms, 320 k-points, 221 bands, k·p interpolation between the k-points): 1.9 min on 4 vCPUs (AMD EPYC)."]}}